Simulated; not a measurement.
{"formula": "YNiSb", "space_group": "F-43m", "property": "surface energy and band edges", "of": {"face": "(1 1 1)", "terminations": ["Sb, with Ni at 0.91 Å beneath it as cut", "Y, with Ni at 0.91 Å beneath it as cut"]}, "method": {"name": "r²SCAN on a slab, with HSE06 for the band edges that are marked so", "program": "dft", "known_error": "In our tests on ten faces, ionisation energies were on average 0.4 eV off in HSE06 and 0.8 in r²SCAN, and up to 1.1 and 1.7 too low (MgO), and seven faces' affinities 0.3 and 0.4 eV off on average, and up to 0.9 and 1.2; the surface energy is untested."}, "notes": ["The slab has no spin, so any moment that Ni would take up at the face is left out.", "The band edges given are the crystal's own.", "The surface stress is rough: in our test on one face of a metal, it went from 0.8 to 1.9 N/m with the mesh and the thickness.", "The cut breaks 17.3 Y–Sb (3.17 Å), 5.8 Ni–Sb (2.74 Å) and 5.8 Y–Ni (2.74 Å) bonds per nm², for the two new faces together.", "The slab's two sides differ, so its energy and stress are their means, and any pair of numbers is in the order of the terminations.", "The slab is bare and stoichiometric. A learned potential (PET-OMat) chose its cut and starting positions, from which r²SCAN relaxed it, with its middle held. A reconstruction may have been missed.", "The values leave out spin–orbit coupling."], "caution": "Some of these results are doubtful; see the notes after them.", "structure": {"cell": {"a": 6.33}, "sites": [["Y", "4a", 0, 0, 0], ["Ni", "4c", 0.25, 0.25, 0.25], ["Sb", "4b", 0.5, 0.5, 0.5]], "relaxed_in": "r²SCAN", "starting_structure": "a measured one from the Crystallography Open Database", "slab": {"atoms": 18, "thickness_A": 21.9, "surface_cell": {"a": 4.48, "b": 4.48, "gamma": 120.0}}}, "values": {"mean_surface_energy_J_per_m2": 1.64, "ionisation_energy_eV": [5.08, 3.07], "electron_affinity_eV": [4.68, 2.68], "ionisation_energy_hse06_eV": [5.11, 3.23], "electron_affinity_hse06_eV": [4.67, 2.79], "work_function_eV": [5.08, 3.07], "mean_tensile_surface_stress_averaged_over_directions_N_per_m": 1.3, "outer_atoms_move_out_from_slab_middle_A": [{"Sb": -0.17}, {"Y": 0.04}]}, "ground_state": {"method": "r²SCAN", "program": "dft", "energy_above_hull_meV_per_atom": 0, "magnetic_order": "none"}, "notes_on_the_results": {"notes": ["The slab has no gap, because its faces have states of their own or charge passes between them. Moments or a larger reconstruction could open a gap and lower the energy.", "HSE06 was run on a mesh that is coarse for a slab with no gap, so its band edges are less sure.", "The remaining notes are on the crystal's structure and ground state.", "Without spin–orbit coupling, a narrow gap in r²SCAN of a compound of Sb, Te, Hg or Tl can be too wide as well as too narrow."]}, "run_times": {"this_property": ["The learned potential PET-OMat, first guess at the structure, which DFT may not use (3 atoms): 8 s on 4 vCPUs (Intel Xeon).", "The learned potential PET-OMat, screening and relaxations of candidate slabs, 3 runs (at most 128 atoms): from 18 s (1 face) to 76 s (8 faces) on 16 vCPUs, summing to 2.1 min.", "r²SCAN single point, 14 runs: from 11 s (3 atoms, 539 k-points) to 73 s (21 atoms, 35 k-points, cell with vacuum) on 4 vCPUs (AMD EPYC), summing to 8.9 min.", "r²SCAN single point, 8 runs (cell with vacuum): from 24 s (18 atoms, 169 k-points) to 89 s (42 atoms, 81 k-points) on 16 vCPUs (AMD EPYC), summing to 5.6 min.", "r²SCAN relaxation in a fixed cell, 10 runs (cell with vacuum): from 14 s (12 atoms, 81 k-points, 4 steps) to 66 s (42 atoms, 36 k-points, 2 steps) on 16 vCPUs (AMD EPYC), summing to 5.0 min.", "r²SCAN relaxation in a fixed cell (12 atoms, 25 k-points, cell with vacuum, 5 steps): 23 s on 4 vCPUs (AMD EPYC).", "r²SCAN single point with band energies, 3 runs (cell with vacuum): from 44 s (21 atoms, 169 k-points, bands at 39 k-points) to 2.1 min (42 atoms, 81 k-points, bands at 16 k-points) on 16 vCPUs (AMD EPYC), summing to 4.0 min.", "r²SCAN single point with band energies, 2 runs (3 atoms, bands at 1 k-point): 6 s (7×7×7 k-mesh) and 7 s (6×6×6 k-mesh) on 4 vCPUs (AMD EPYC).", "HSE06 single point with band energies (3 atoms, 6×6×6 k-mesh, bands at 1 k-point): 11 s on 16 vCPUs (Intel Xeon 6975P-C).", "HSE06 single point, 4 runs (cell with vacuum): from 2.1 min (12 atoms, 25 k-points) to 43 min (30 atoms, 16 k-points) on 16 vCPUs (AMD EPYC), summing to 58 min.", "Together these used 21 vCPU-hours.", "These runs were for 4 cuts of its faces together."]}}